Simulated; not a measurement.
{"film": "amorphous In–Ga oxide (In:Ga = 1:2)", "defect": "an oxygen vacancy", "method": "Plane-wave PAW DFT in VASP 6.6.1, with the potentials In_d, Ga_d_GW, Zn, O and H, at 450 eV, in a periodic amorphous cell of about 72 metal atoms, made self-consistent at the one k-point (¼, ¼, ¼). Each run begins with a rough one in PBEsol, which in a charged cell gives a BRMIX warning, as it starts from neutral atoms. Every run is a single point at a structure that r²SCAN relaxed in our DFT code, in a cell that a learned potential had quenched. A defect's structure is a minimum from a search about one site. It needn't be the lowest there, nor its charge the stable one. The cell has one defect for about 100 O, and a uniform background cancels any charge. Its O are matched to the perfect film's by the least movement, which also names any vacant site, and a distance from the defect is from the nearest of that site and its H. r²SCAN and LAK are meta-GGAs, and HSE06 is a screened hybrid. A shift is a core electron's binding energy, as XPS sees it, less its element's mean in the perfect cell. An initial-state shift has no hole, and is that of the depth of r²SCAN's 1s level, for the metals too. A shift with the hole comes from the cost in total energy of taking an electron from one atom's O 1s, In 3d, Ga 2p or Zn 2p shell and out of the cell, while the valence electrons relax, without spin, and the atoms and the other core electrons are held. That cost less the 1s level's depth is set against its mean over eight O, or two atoms of that metal, drawn at random from the perfect cell, and the difference is added to the initial-state shift. A defect's cell is aligned with the perfect one on the levels of the half of the atoms that lie furthest from the defect. The atoms described are any hydroxyl's O, the nearest metal to any H on metal and, where electrons are trapped, the nearby metal or pair of metals whose spheres gain most s electrons in r²SCAN. Beside an H, those must also match the metals that hold the electrons in our DFT code. If that leaves no O or no metal, the most changed one is added, which is that within 4 Å whose 1s level the defect moves most, up or down. In, Ga and Zn count as bonded to O within 2.65, 2.35 and 2.5 Å, and to H within 2.45, 2.2 and 2.25, and H to O within 1.3.", "film's_making": "The film is modelled by 8 cubic, periodic and stoichiometric cells of 180 atoms, with no surface and no hydrogen of their own. A learned potential cooled each from a melt, at 10 K/ps from 1,900 to 700 K, at no pressure. r²SCAN relaxed the cells to zero pressure, though a cube keeps a shear stress of about 1 GPa, and aged them: it put a vacancy (neutral, and +2) or a proton at each O, or a hydride beside each metal atom, relaxed, undid that and relaxed again, and kept any form that was over 0.04 eV lower with no O–O or metal–metal bond. A wider search can still find lower ones. A sputtered or ALD film isn't made so, and its structure may differ.", "known_errors": "An initial-state shift can have the wrong sign beside a defect: in our first 450 or so defects, r²SCAN's hole added 0.4 to 1.0 eV at a hydroxyl, and took 0.3 to 1.0 eV from a metal with trapped electrons, 0.2 ± 0.1 from a hydride's metal and 0.1 ± 0.2 from an O beside a vacancy. Beside a charged defect that was alone, with no free carriers, the shifts would be roughly 0.2 eV higher for each positive charge and lower for each negative one, which can be 100% of them, and that isn't added. The few drawn atoms leave the zero of the shifts with a hole unsure by about 0.04 eV, or 8% of a shift of 0.5 eV. In five defects' cells, a cutoff of 600 eV or four k-points moved r²SCAN's shifts by at most 0.01 eV, or 2% of their mean size. Between gases, such shifts were within about 5% of those of PySCF with all electrons, though each metal had only two or three gases. No larger cell was tried, and no second code has repeated a film.", "lab_check": "Against hydroxyls' measured O 1s shifts in eight crystalline hydroxides and oxyhydroxides, r²SCAN's were 14% (0.16 eV) off on average, mostly too small, which passes our bar of 25%. LAK's and HSE06's were 12% off. In amorphous InGaZnO₄, ZnGa₂O₄ and ZnAl₂O₄, seven separations of O 1s from a metal's line, less the same in that metal's own oxide, were 92% (0.23 eV) off in r²SCAN, which misses that bar, though the sources themselves scatter by 0.1 to 0.3 eV. The shifts of metal–metal bonds in GaSe and InSe had the right sign and were 33% too small, but are too few for a test. No shift at a vacancy or a hydride was checked.", "series": "XPS shifts: oxygen vacancies in amorphous In–Ga oxide (In:Ga = 1:2)", "cell": {"name": "cell 3, site 121", "atoms_with_no_defect": "In24 Ga48 O108", "side_Å": 12.97, "film's_density_g/cm³": 5.82}, "charge": "0", "metals_about_the_vacant_site_in_the_perfect_film": "InGa2", "atoms_within_4_Å_of_the_defect_or_described_below,_by_their_numbers_in_this_cell,_xyz_in_Å": "the vacant site: 0.00 0.00 0.00; Ga 48: -0.22 0.49 1.50; In 18: 1.58 -0.41 -0.32; Ga 50: -1.07 0.79 -1.31; O 137: -1.35 -1.02 -1.25; O 164: 0.60 0.90 -2.30; O 135: -1.73 1.88 0.07; O 94: 1.33 -2.06 0.96; O 123: -2.01 -0.22 1.81; O 112: 0.32 2.28 1.79; Ga 51: -2.61 -1.44 0.30; O 114: 2.73 1.21 0.48; O 170: 0.63 -0.18 3.10; O 144: 2.16 -1.37 -2.13; Ga 34: 0.26 -3.34 0.15; O 166: -1.48 -2.98 0.88; Ga 38: 1.15 -0.59 -3.45; O 84: -2.24 1.54 -2.54; Ga 28: -3.29 1.27 1.22; O 91: -3.83 -0.01 -0.12; In 16: 2.12 3.15 0.80; Ga 47: -1.49 -2.33 -2.73; Ga 44: 1.77 2.31 -2.59", "atoms": [{"line": "O 1s of atom 84", "is": "the most changed O within 4 Å", "neighbours_(and_how_many_O_each_metal_has)": "Ga at 1.86 Å (4 O), Ga at 1.86 Å (4 O), In at 2.19 Å (5 O)", "from_the_defect_Å": 3.72, "in_the_perfect_film": "Ga at 1.91 Å (5 O), Ga at 2.00 Å (5 O), In at 2.10 Å (5 O)", "moved_from_there_Å": 0.3, "initial-state_shift_in_r²SCAN_eV": 0.2, "of_which_the_change_from_the_perfect_film_eV": 0.82, "shift_with_the_hole_eV": {"r²SCAN": 0.27, "LAK": 0.3, "HSE06": 0.29}}, {"line": "Ga 2p of atom 48", "is": "a metal with a share of the trapped electrons", "neighbours": "O at 1.89, 1.93 and 1.95 Å; nearest metal In at 2.71 Å", "from_the_defect_Å": 1.59, "in_the_perfect_film": "O at 1.82, 1.86, 1.88 and 1.89 Å; nearest metal Ga at 3.06 Å", "moved_from_there_Å": 0.27, "s_electrons_gained_in_r²SCAN": 0.1, "initial-state_shift_in_r²SCAN_eV": 0.21, "of_which_the_change_from_the_perfect_film_eV": 0.17, "shift_with_the_hole_eV": {"r²SCAN": -0.38, "LAK": -0.43, "HSE06": -0.42}}, {"line": "In 3d of atom 18", "is": "a metal with a share of the trapped electrons", "neighbours": "O at 2.11, 2.13, 2.15, 2.56 and 2.64 Å; nearest metal Ga at 2.71 Å", "from_the_defect_Å": 1.66, "in_the_perfect_film": "O at 2.06, 2.08, 2.09, 2.12 and 2.32 Å; nearest metal Ga at 3.07 Å", "moved_from_there_Å": 0.43, "s_electrons_gained_in_r²SCAN": 0.1, "initial-state_shift_in_r²SCAN_eV": 0.52, "of_which_the_change_from_the_perfect_film_eV": 0.23, "shift_with_the_hole_eV": {"r²SCAN": -0.02, "LAK": -0.03, "HSE06": -0.06}}], "other_atoms_within_4_Å": {"columns": "the atom (and its neighbours), its distance from the defect in Å, its initial-state shift in r²SCAN, and the change in that from the perfect film, in eV", "rows": ["Ga 50 (4 O, was 5 O) 1.86 0.30 0.65", "O 137 (Ga3) 2.10 -0.01 0.59", "O 164 (InGa3, was Ga3) 2.55 1.26 0.51", "O 135 (InGa2) 2.56 0.01 0.50", "O 94 (In2Ga) 2.63 -0.33 0.09", "O 123 (Ga4) 2.71 0.53 0.01", "O 112 (InGa2) 2.92 -0.14 -0.09", "Ga 51 (6 O, was 5 O) 2.99 -0.14 -0.16", "O 114 (In2Ga) 3.03 0.02 -0.24", "O 170 (InGa2) 3.17 0.47 -0.15", "O 144 (InGa2) 3.32 0.22 -0.10", "Ga 34 (5 O) 3.36 -0.30 -0.14", "O 166 (InGa3) 3.44 -0.21 -0.12", "Ga 38 (4 O) 3.68 0.28 0.10", "Ga 28 (6 O) 3.73 -0.04 0.13", "O 91 (InGa2) 3.83 -0.69 -0.13", "In 16 (6 O) 3.88 0.09 -0.10", "Ga 47 (5 O) 3.89 0.16 0.37", "Ga 44 (4 O) 3.89 0.28 0.14"]}, "initial-state_shifts_in_r²SCAN_of_the_cell's_107_O": {"mean_change_from_the_perfect_film_of_the_12_within_4_Å_eV": 0.14, "greatest_eV": {"here": 1.26, "at_the_same_sites_in_the_perfect_film": 1.06}, "number_over_+0.8_eV": {"here": 2, "at_the_same_sites_in_the_perfect_film": 1}}, "mean_seconds_for_one_hole_on_16_vCPUs,_with_the_last_two_starting_from_r²SCAN's_orbitals": {"the start in PBEsol": 280, "r²SCAN": 466, "LAK": 580, "HSE06": 3037}, "run_times": ["r²SCAN ground state, with core levels and field gradients, in VASP, 2 runs (179 to 180 atoms): 580 to 1,068 s each on 16 vCPUs (AMD EPYC, Intel Xeon).", "single points with a core hole in r²SCAN, then LAK, then HSE06, in VASP, 3 runs (179 atoms): 4,181 to 4,655 s each on 16 vCPUs (AMD EPYC, Intel Xeon).", "LAK ground state, with core levels and field gradients, in VASP (179 atoms): 952 s on 16 vCPUs (AMD EPYC).", "HSE06 ground state, with core levels and field gradients, in VASP (179 atoms): 3,261 s on 16 vCPUs (Intel Xeon)."]}